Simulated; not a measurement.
{"formula": "ScCoP", "space_group": "P-62m", "property": "magnetocrystalline anisotropy and orbital moments", "method": {"name": "r²SCAN with spin–orbit coupling, in the projected form, by second variation, summed by tetrahedra, without the spins' canting", "program": "dft", "known_error": "On 20 ferromagnetic metals in our tests, given their measured structures and orders, it had the measured easy direction for 16 and the anisotropy constant within a factor of two for 10, but another order can reverse its sign. r²SCAN has no unique form for spins that can tilt. On 60 random magnets with small cells, in the DFT code but with smearing, older PAW data and coarser k-meshes, the spin–orbit part in its multicollinear form, which we trust less, differed from the projected form's by a median of 21%, and had the other sign for 6."}, "notes": ["The anisotropy is for 0 K, and includes the dipolar energy. We haven't tested the orbital moments against measurements.", "The remaining notes are on the crystal's structure and ground state.", "r²SCAN puts the magnetic metals Cr, Fe and Co too low in energy beside many of their compounds, so one that has been made can seem unstable, most of all where that element is among its competing phases.", "r²SCAN can give a metal moments that are too large, or that the real one lacks, and can choose the wrong order."], "caution": "The crystal's structure or ground state is in some doubt; see the notes after the results.", "structure": {"cell": {"a": 6.269, "c": 3.642}, "sites": [["Sc", "3f", 0.4135, 0, 0], ["Co", "3g", 0.758, 0, 0.5], ["P", "1a", 0, 0, 0], ["P", "2d", "1/3", "2/3", 0.5]], "relaxed_in": "r²SCAN", "starting_structure": "a calculated one from the Alexandria database"}, "values": {"anisotropy_constant_MJ_per_m3": -0.24, "anisotropy_energy_meV_per_magnetic_atom": -0.062, "easy_plane_at_right_angles_to": "c", "direction_is_clear_of_the_k_point_error": true, "orbital_moments_μB": {"spins along c": {"Co": 0.039}, "spins along a": {"Co": 0.043}}}, "ground_state": {"method": "r²SCAN", "program": "dft", "energy_above_hull_meV_per_atom": 11, "magnetic_order": "antiferromagnetic"}, "notes_on_the_results": {"notes": ["In the calculated order, spins are parallel out to 2.63 Å, and opposed in all of the Co–Co pairs at 3.64 Å and in none at 4.20 Å. The real crystal's pattern can be another.", "Spin–orbit coupling is added to the collinear state by second variation. In r²SCAN the spin moments within atomic spheres are Co ±1.13 μB.", "The spins lie in the plane at right angles to c. Along c they cost 0.062 meV per magnetic atom more, so K = −0.239 MJ/m³, to within about 0.003 from the k-points and how they are summed.", "In meV per magnetic atom, the energy along a less that along c is made of −0.051 from spin–orbit coupling in second variation with smearing, +0.001 from removing the smearing and −0.012 from the dipolar fields between the atoms (without a sample's shape). Half the change in each element's spin–orbit energy is Sc +0.000, Co −0.048, P −0.002. That splits what two elements cause together equally between them, and would add up to the first part if second order were exact.", "Orbital moments are means over a site's atoms, projected on orthogonalised (Löwdin) atomic orbitals, in second variation, and positive where parallel to the atom's spin.", "The dipolar part is summed over the spin density of the run without spin–orbit coupling. It leaves out each atom's field on itself, taking an atom to be all the points that lie nearest to it.", "In its projected form, r²SCAN sees the spin density only along the direction that is being tested, so a tilt of the spins away from that direction has no exchange field. Symmetry lets the spins cant when they lie along some of these directions. The projected form leaves out the energy of that canting, which can exceed the whole anisotropy, and reverse its sign.", "The finest k-mesh has 1,440 points. The directions' energies are summed on it by tetrahedra, which have no smearing but converge more slowly with the k-mesh. The density, the spin and orbital moments and the elements' shares have a Gaussian smearing of 0.1 eV. The PAW data and the cutoff, of 561 eV, are the defaults of the DFT code.", "The remaining notes are on the crystal's structure and ground state.", "The crystal lies 11 meV per atom above another structure of this formula, one from the Materials Project in space group Pnma."]}, "run_times": {"this_property": ["r²SCAN single point (18 atoms, 180 k-points, spin-polarised): 59 s on 4 vCPUs (Intel Xeon).", "NumPy and SciPy, dipolar sum over the spin density: 17 s on 4 vCPUs (Intel Xeon).", "r²SCAN single point with force-theorem magnetic anisotropy, continued from the converged state (18 atoms, 180 k-points, 1,440-point k-mesh for the non-self-consistent bands, spin-polarised): 8.2 min on 4 vCPUs (Intel Xeon).", "Together these used 38 vCPU-minutes."]}}